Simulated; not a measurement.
{"formula": "BaMgInAl2", "space_group": "Imm2", "property": "orbital make-up of the electronic states", "method": {"name": "r²SCAN, with Löwdin's projections of the states", "program": "our DFT code", "known_error": "In our tests on 61 crystals, our DFT code and VASP agreed within 0.05 eV on a centre and 1 point on a share nine times in ten, but another choice of orbitals often changes a share by 10 to 60% of itself, and typically moves a centre by 0.1 eV, or by 0.3 for an early metal's d and 0.7 for a metal's p."}, "notes": ["Our DFT code projects the states on free atoms' orbitals, made orthogonal by Löwdin's method, and our own script averages over energy, so counts and shares are approximate.", "A shell's centre is the mean energy of the middle 80% of its filled states, over all its element's atoms, and its marks are the means around their 10% and 90% points. Its count includes its share of the bonds, so a formally empty shell has one too.", "Energies are from the Fermi level, and states are counted down to −17 eV. A shell may have gaps between its marks, so its centre is a mean and needn't be a level. Weight in a distant band can pull a mark far out, and the centre too.", "Densities of states are of both spins, and are converged to about 5%, except beside narrow peaks and in dips. Those at the Fermi level are averaged over about 0.1 eV, so beside a steep edge they take in its tail.", "The rest of the states lies in shells that aren't named, such as most elements' outer s, or in no orbital, as between the atoms. Most metals' empty p shells aren't projected on, so their neighbours' counts and shares take in part of that weight.", "The empty d shell of Ba is projected on for the shares, and not for the counts.", "The d shell of Ba is wide enough to take in part of the neighbours' states, so its weight at the Fermi level can be too high.", "These states are calculated without spin–orbit coupling, which would split Ba 5p and In 5p."], "structure": {"cell": {"a": 4.651, "b": 4.721, "c": 12.073}, "sites": [["Ba", "2a", 0, 0, 0], ["Mg", "2b", 0, 0.5, 0.2568], ["In", "2a", 0, 0, 0.6161], ["Al", "2a", 0, 0, 0.3845], ["Al", "2b", 0, 0.5, 0.7579]], "relaxed_in": "r²SCAN", "starting_structure": "a calculated one from the Alexandria database"}, "values": {"filled_shells": {"Ba 5p": {"electrons_per_atom": 6.0, "centre_eV": -13.61, "lower_mark_eV": -13.7, "upper_mark_eV": -13.0}, "In 5s": {"electrons_per_atom": 1.3, "centre_eV": -5.77, "lower_mark_eV": -7.5, "upper_mark_eV": -2.4}, "In 5p": {"electrons_per_atom": 2.8, "centre_eV": -2.06, "lower_mark_eV": -5.9, "upper_mark_eV": -0.4}, "Al 3p": {"electrons_per_atom": 2.6, "centre_eV": -2.35, "lower_mark_eV": -6.1, "upper_mark_eV": -0.6}}, "states_at_the_fermi_level_per_eV_per_atom": 0.35, "mean_states_per_eV_per_atom_in_ranges_from_the_fermi_level": {"−1.5 to 0 eV": 0.53, "−0.3 to 0 eV": 0.39, "0 to 0.3 eV": 0.27, "0 to 1.5 eV": 0.36}, "shares_at_the_fermi_level_percent": {"Al 3p": 33, "Ba 5d": 29, "In 5p": 24, "In 5s": 1, "the rest": 13}, "states_at_the_fermi_level_per_eV_per_atom_of_its_element": {"Ba 5d": 0.51, "In 5s": 0.019, "In 5p": 0.43, "Al 3p": 0.28}}, "ground_state": {"method": "r²SCAN", "program": "our DFT code", "energy_above_hull_meV_per_atom": 31, "magnetic_order": "none"}, "notes_on_the_results": {"notes": ["Within 1.5 eV of the Fermi level the density of states, per eV and atom and averaged over about 0.1 eV, is highest (0.82) at −0.95 eV. It stays above half of that from −2.03 to −0.43 eV, which reaches beyond those 1.5 eV. Within 1.5 eV of the Fermi level it is lowest (0.19) at +0.35 eV."]}, "run_times": {"this_property": ["Our DFT code, r²SCAN single point with density of states, 2 runs (5 atoms, 8×8×8 k-mesh, 15×15×15 k-mesh for the density of states): 17 to 21 s each on 16 vCPUs (AMD EPYC).", "Of these, the runs added for the analysis of the shells (methods run: r²SCAN) used 4.5 vCPU-minutes.", "Of these, the runs added for the analysis of the Fermi level (methods run: r²SCAN) used 5.6 vCPU-minutes.", "A calculation may also rest on runs that weren't added for it."]}}